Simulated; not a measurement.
{"reaction": "Hf(tBu)(NMe2)3 → Hf(NMe2)3 + tBu", "what": "Loss of tBu from (tert-butyl)tris(dimethylamido)hafnium as a radical, in the gas", "ligands": {"tBu": "tert-butyl", "NMe2": "dimethylamido"}, "about": "Each species is calculated as one uncharged molecule in vacuum, in its lowest form found, whatever its form in a real solid, liquid or vapour. Molecules are chosen to fill series, and some have never been made.", "series": ["Loss of tBu from M(tBu)(NMe2)3 as a radical, in the gas", "Loss of X from Hf(NMe2)3X as a radical, in the gas", "Loss of tBu from Hf(tBu)Z3 as a radical, in the gas"], "method": {"program": "The DFT code, in Gaussian basis sets, with all electrons and scalar relativity (X2C).", "structures": "Shapes, conformers and spins were searched with the learned potential OrbMol-v2. The lowest few of each spin were then relaxed in PBE0-D3(BJ), which also gave the harmonic vibrations. That used x2c-TZVPPall on C and H, and the energies' basis on other atoms.", "energies": "Single points on those structures, each with a search for lower electronic states, in x2c-TZVPPall (quadruple zeta from K on) with added diffuse functions, and with no counterpoise correction. Open shells are unrestricted, and so is a singlet where that lowers it. Each species has the spin that is lowest in ωB97M-V, which is the main method. ωB97M(2) is a double hybrid. Its second-order term can fail badly for a partly filled d shell, above all in the first row.", "CCSD(T)": "On restricted Hartree–Fock orbitals, in x2c-TZVPPall, plus MP2's change on going to x2c-QZVPPall with added diffuse functions. Hf to Hg instead have cc-pwCVTZ-PP and cc-pwCVQZ-PP, with core potentials. The valence is correlated, with any shells just under it, and the rest is frozen. It isn't extrapolated to a complete basis.", "thermal_terms": "An ideal gas at 1 bar, of rigid rotors with PBE0-D3(BJ)'s unscaled harmonic vibrations. The entropy of modes under about 100 cm⁻¹ is damped by Grimme's formula. Only one conformer counts, so entropies and free energies of floppy molecules are rough. All the methods share these terms, and the spin–orbit shift.", "charges_and_bond_orders": "Intrinsic charges and spin populations come from the DFT code's own form of intrinsic atomic orbitals, and bond orders are Wiberg–Mayer indices in similar orbitals.", "spin_orbit_coupling": "Its shift is that of self-consistent two-component PBE0, in a triple-zeta basis with spin–orbit core potentials on heavy atoms. A light degenerate radical has its first-order lowering instead, and a free F, Cl or Br atom has its hydride's shift plus that lowering (an atom's from the DFT code's built-in PBE atom)."}, "check_against_measurements": "This reaction counts as unchecked, as the check had too few cases like it. On 30 measured transition metals' bond enthalpies (nearly all to F, Cl or methyl, and none of them to Zr or Hf), ωB97M-V is off by a mean of 18 kJ/mol (4.8%), and passes the marks that were set beforehand.", "check_of_the_search": "Of 139 random reactions that were searched again, with 2.5 times the effort and other random starts, 0 of 263 species and 2 of 32 saddles came out over 4 kJ/mol lower. The largest fall in a barrier was 41 kJ/mol (13%). The reaction enthalpies moved by a mean of 0.1 kJ/mol (0.04%). That leaves out 1 whose repeat hadn't ended.", "products_less_reactants": {"enthalpy_at_298_K_kJ_per_mol": {"ωB97M-V": 288.3, "PBE0-D3(BJ)": 263.7, "r²SCAN-D4": 248.2, "ωB97M(2)": 291.3, "CCSD(T)": 286.8}, "agreement": "The 5 values agree on its sign. They span 43 kJ/mol, or 15% of ωB97M-V's.", "its_parts_kJ_per_mol": {"ωB97M-V electronic energy": 295.4, "spin–orbit shift": 0.5, "PBE0-D3(BJ) zero-point energy": -9.7, "heating to 298 K": 2.2}, "PBE0-D3(BJ)_entropy_at_298_K_J_per_mol_K": 207, "ωB97M-V_Gibbs_energy_at_1_bar_kJ_per_mol": {"298 K": 227, "500 K": 184, "700 K": 143}, "D3(BJ)_dispersion's_part_of_PBE0's_value_kJ_per_mol": 30.4}, "the_broken_bond_in_PBE0-D3(BJ)": {"ligand": "tBu", "distances_Å": {"Hf–C": 2.266}, "bond_order": 0.7, "relaxed_force_constant_N_per_m": 164, "ligand's_intrinsic_charge_e": -0.43, "ligand's_Bader_charge_e": -0.59, "electronic_energy_to_part_the_unrelaxed_fragments_kJ_per_mol": 321, "their_relaxation_afterwards_kJ_per_mol": {"the rest": -6, "the ligand": -43}}, "ceilings_on_the_rate": {"method": "A rough ceiling, as no path was searched: the equilibrium constant, times the rate at which the two products would rejoin if every collision of hard spheres 5 Å across did so, and at most kT/h. A barrier to rejoining, a change of spin or the need to line up makes the real rate lower, perhaps by powers of ten. It's the forward rate alone, in the high-pressure limit, so a small molecule at a reactor's pressure can be far slower, and a surface far faster. The rates aren't checked against measurements, and an error of 10 kJ/mol changes one 8-fold at 300 °C. The methods share their entropies, whose error can be tenfold too, and isn't in the spread.", "200 °C": {"log10_of_the_rate_per_s": {"ωB97M-V": -11.2, "PBE0-D3(BJ)": -8.5, "r²SCAN-D4": -6.8, "ωB97M(2)": -11.6, "CCSD(T)": -11.1}, "spread_across_methods_in_powers_of_ten": 4.8, "in_ωB97M-V": {"set_by": "the products' parting", "ΔH_kJ_per_mol": 286, "log10_of_the_prefactor_of_exp(−ΔH/RT)_per_s": 20.4}}, "300 °C": {"log10_of_the_rate_per_s": {"ωB97M-V": -5.7, "PBE0-D3(BJ)": -3.5, "r²SCAN-D4": -2.1, "ωB97M(2)": -6.0, "CCSD(T)": -5.6}, "spread_across_methods_in_powers_of_ten": 3.9, "in_ωB97M-V": {"set_by": "the products' parting", "ΔH_kJ_per_mol": 285, "log10_of_the_prefactor_of_exp(−ΔH/RT)_per_s": 20.3}}, "400 °C": {"log10_of_the_rate_per_s": {"ωB97M-V": -1.9, "PBE0-D3(BJ)": 0.1, "r²SCAN-D4": 1.3, "ωB97M(2)": -2.1, "CCSD(T)": -1.7}, "spread_across_methods_in_powers_of_ten": 3.3, "in_ωB97M-V": {"set_by": "the products' parting", "ΔH_kJ_per_mol": 284, "log10_of_the_prefactor_of_exp(−ΔH/RT)_per_s": 20.1}}}, "species": [{"species": "Hf(tBu)(NMe2)3", "name": "(tert-butyl)tris(dimethylamido)hafnium", "formula": "C10H27HfN3", "spin": "singlet", "starts_relaxed": {"by the learned potential": 40, "by DFT, until clearly higher": 2}, "in_PBE0-D3(BJ)": {"bonds_to_the_centre": [{"ligand": "tBu", "count": 1, "distances_Å": {"Hf–C": 2.266}, "bond_order": 0.7, "relaxed_force_constant_N_per_m": 164, "ligand's_intrinsic_charge_e": -0.43}, {"ligand": "NMe2", "count": 3, "distances_Å": {"Hf–N": 2.026}, "bond_order": 1.0, "relaxed_force_constant_N_per_m": 303, "ligand's_intrinsic_charge_e": -0.31}], "angles_degrees": {"C–Hf–N": [106], "N–Hf–N": [113]}, "centre's_charge_e": {"intrinsic": 1.35, "Bader": 2.37}, "dipole_moment_D": 1.78, "highest_filled_level_eV": -5.7, "orbital_gap_eV": 5.38, "zero_point_energy_kJ_per_mol": 955.3, "entropy_at_298_K_J_per_mol_K": 640, "strongest_harmonic_infrared_bands_[cm⁻¹,km/mol]": [[986, 331], [1294, 156], [2966, 519], [2971, 434], [3006, 265]], "atoms_Å": "Hf 0.000 0.000 0.000; C -1.629 2.551 -0.829; C -0.185 2.208 -0.475; C 0.710 2.568 -1.657; C 0.237 3.042 0.732; H -2.325 2.297 -0.023; H -1.964 2.037 -1.734; H -1.739 3.630 -1.019; H 1.770 2.413 -1.435; H 0.468 1.986 -2.553; H 0.595 3.630 -1.926; H 0.194 4.118 0.498; H -0.419 2.882 1.593; H 1.262 2.826 1.047; C 0.062 -1.794 -2.587; N -0.662 -0.982 -1.644; C -2.060 -0.873 -1.986; H 1.111 -1.885 -2.297; H -0.351 -2.810 -2.647; H 0.029 -1.370 -3.601; H -2.598 -0.251 -1.263; H -2.554 -1.855 -2.004; H -2.205 -0.412 -2.974; C 2.898 -0.187 -0.722; N 1.965 -0.330 0.369; C 2.624 -0.681 1.600; H 2.384 0.083 -1.651; H 3.449 -1.119 -0.914; H 3.640 0.600 -0.528; H 3.181 -1.625 1.506; H 1.900 -0.809 2.408; H 3.344 0.089 1.912; C -2.392 -1.067 1.748; N -1.167 -0.321 1.626; C -0.772 0.281 2.876; H -2.661 -1.534 0.798; H -3.230 -0.427 2.058; H -2.304 -1.869 2.494; H -0.606 -0.474 3.659; H -1.531 0.983 3.251; H 0.159 0.848 2.768"}}, {"species": "Hf(NMe2)3", "name": "tris(dimethylamido)hafnium", "formula": "C6H18HfN3", "spin": "doublet", "⟨S²⟩_in_ωB97M-V": 0.752, "starts_relaxed": {"by the learned potential": 32, "by DFT, until clearly higher": 1}, "in_PBE0-D3(BJ)": {"bonds_to_the_centre": [{"ligand": "NMe2", "count": 3, "distances_Å": {"Hf–N": 2.024}, "bond_order": 1.01, "relaxed_force_constant_N_per_m": 302, "ligand's_intrinsic_charge_e": -0.33}], "angles_degrees": {"N–Hf–N": [120]}, "centre's_charge_e": {"intrinsic": 0.98, "Bader": 1.86}, "centre's_intrinsic_spin_population": 1.04, "dipole_moment_D": 0.32, "highest_filled_level_eV": -4.0, "orbital_gap_eV": 3.04, "zero_point_energy_kJ_per_mol": 639.5, "entropy_at_298_K_J_per_mol_K": 534, "strongest_harmonic_infrared_bands_[cm⁻¹,km/mol]": [[984, 354], [1293, 151], [2971, 678], [3010, 225], [3069, 131]], "atoms_Å": "Hf 0.000 0.000 0.000; C 2.575 1.302 -0.858; N 1.780 0.101 -0.957; C 2.414 -0.897 -1.779; H 2.723 1.781 -1.837; H 3.569 1.097 -0.437; H 2.100 2.036 -0.198; H 3.382 -1.215 -1.366; H 2.600 -0.523 -2.796; H 1.783 -1.784 -1.875; C -2.120 1.656 1.350; N -0.992 1.705 0.450; C -0.739 3.041 -0.024; H -1.969 2.306 2.224; H -3.052 1.972 0.860; H -2.275 0.643 1.735; H 0.094 3.054 -0.732; H -1.612 3.456 -0.546; H -0.493 3.728 0.798; C -0.179 -3.003 0.102; N -0.945 -1.782 0.170; C -2.350 -2.036 0.350; H 0.892 -2.793 0.006; H -0.301 -3.609 1.011; H -0.474 -3.627 -0.754; H -2.553 -2.567 1.292; H -2.920 -1.104 0.363; H -2.756 -2.652 -0.465"}}, {"species": "tBu", "name": "tert-butyl radical", "formula": "C4H9", "smiles": "C[C](C)C", "spin": "doublet", "⟨S²⟩_in_ωB97M-V": 0.754}], "run_times": ["search over shapes, conformers and spins, with the learned potential OrbMol-v2, 3 runs (13 to 41 atoms): 9 to 756 s each on 4 vCPUs (AMD EPYC).", "PBE0-D3(BJ) relaxations and vibrations, in the DFT code, 2 runs (28 to 41 atoms): 367 to 1,202 s each on 16 vCPUs (AMD EPYC).", "single points in four functionals, with PBE0's charges and bond orders, in the DFT code, 2 runs (28 to 41 atoms): 234 to 373 s each on 16 vCPUs (AMD EPYC).", "PBE0-D3(BJ) relaxations and vibrations, in the DFT code (13 atoms): 42 s on 4 vCPUs (AMD EPYC).", "single points in four functionals, with PBE0's charges and bond orders, in the DFT code (13 atoms): 39 s on 4 vCPUs (AMD EPYC).", "PBE0 single points without and with spin–orbit coupling, in the DFT code (41 atoms): 43 s on 16 vCPUs (AMD EPYC).", "CCSD(T) in a triple-zeta basis, and MP2 in a quadruple-zeta one, in the DFT code (41 atoms): 122 s on one H200.", "PBE0 single points without and with spin–orbit coupling, in the DFT code (28 atoms): 122 s on 8 vCPUs (AMD EPYC).", "CCSD(T) in a triple-zeta basis, and MP2 in a quadruple-zeta one, in the DFT code (28 atoms): 174 s on one H100.", "PBE0 single points without and with spin–orbit coupling, in the DFT code (13 atoms): 26 s on 4 vCPUs (AMD EPYC).", "CCSD(T) in a triple-zeta basis, and MP2 in a quadruple-zeta one, in the DFT code (13 atoms): 83 s on 8 vCPUs (AMD EPYC).", "PBE0-D3(BJ) single points of the two unrelaxed fragments, in the DFT code (28 atoms): 28 s on 16 vCPUs (AMD EPYC)."]}